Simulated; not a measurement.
{"formula": "La4MgZn", "space_group": "P4/mmm", "property": "relaxed structure and formation energy", "method": {"name": "r²SCAN", "program": "dft", "known_error": "On alloys and other crystals with few anions or none in our tests, it missed measured formation enthalpies by 0.05 eV per atom and volumes by 1.5% on average. Its competing phases and elements may have used any of our builds. Put on one zero, their energies agreed within 0.13 meV per atom in nine of ten, but about one magnetic run in fifty ended in another state."}, "notes": ["A learned potential took the relaxation's first steps, and DFT finished it. No distortion of lower symmetry was looked for, except any that an order of spins or orbitals brings, so the crystal may be unstable against one.", "The hull is built from a list of measured and predicted phases of these elements, in the same method. Most of those were relaxed by a learned potential and then loosely by DFT, which in a few left the potential's cell as it was.", "The states at the Fermi level are averaged over about 0.1 eV.", "A label such as La1 counts that element's sites, in the structure's order.", "The formation energy is relative to double hcp La, hcp Mg and hcp Zn.", "Our list of phases has no other structure of this formula, so none was compared.", "r²SCAN can give a metal moments that are too large, or that the real one lacks, and can choose the wrong order."], "caution": "Some of these results are doubtful; see the notes after them.", "values": {"formation_energy_eV_per_atom": -0.161, "energy_above_hull_meV_per_atom": 6, "cohesive_energy_eV_per_atom": 3.31, "band_gap_eV": 0.0, "states_at_fermi_level_per_eV_per_atom": 0.66, "unenhanced_sommerfeld_coefficient_mJ_per_K2_per_mol_of_atoms": 1.55, "density_g_per_cm3": 5.58, "volume_Å3_per_atom": 32.03, "magnetic_order": "ferromagnetic", "kind_of_order_is_decided_in_this_method": false, "net_moment_μB_per_formula_unit": 1.72, "dimensions_of_bonding": 3, "is_polar": false, "nearest_neighbours_Å": {"La–Zn": 3.25, "La–Mg": 3.43}, "neighbours": {"La1": "4 Zn at 3.25 Å and 9 La (1 at 3.47, 4 at 3.77 and 4 at 3.88 Å)", "La2": "4 Mg at 3.43 Å and 8 La (4 at 3.77 and 4 at 3.88 Å)", "Mg": "8 La at 3.43 Å", "Zn": "8 La at 3.25 Å [cube]"}, "shortest_distances_of_other_pairs_Å": {"Mg–Mg": 3.88, "Zn–Zn": 3.88}, "lowest_mixture_of_other_formulas": [{"formula": "La2Zn", "space_group": "I4/mmm", "share_of_atoms": 0.5, "formation_energy_eV_per_atom": -0.242, "structure_is_by_analogy": true}, {"formula": "La4Mg", "space_group": "I4/mmm", "share_of_atoms": 0.278, "formation_energy_eV_per_atom": -0.065, "structure_is_from": "the Materials Project"}, {"formula": "LaMg", "space_group": "Pm-3m", "share_of_atoms": 0.222, "formation_energy_eV_per_atom": -0.125, "structure_is_from": "the Materials Project"}], "energy_above_that_mixture_meV_per_atom": 6}, "structure": {"cell": {"a": 3.882, "c": 12.756}, "sites": [["La", "2g", 0, 0, 0.364], ["La", "2h", 0.5, 0.5, 0.1612], ["Mg", "1a", 0, 0, 0], ["Zn", "1d", 0.5, 0.5, 0.5]], "relaxed_in": "r²SCAN", "before_relaxation": {"source": "a calculated one from the Alexandria database", "space_group": "P4/mmm", "cell": {"a": 3.863, "c": 12.75}, "sites": [["La", "2g", 0, 0, 0.3613], ["La", "2h", 0.5, 0.5, 0.1603], ["Mg", "1a", 0, 0, 0], ["Zn", "1d", 0.5, 0.5, 0.5]]}}, "notes_on_the_results": {"notes": ["A rougher run with slight opposed spins ended close enough in energy to parallel spins that those may not be the lowest, so the kind of order isn't decided.", "The relaxed crystal is itself among the listed phases, one from Alexandria."]}, "run_times": {"relaxation_and_ground_state": ["The learned potential PET-MAD, first guess at the structure, which DFT may not use (6 atoms): 12 s on 4 vCPUs (AMD EPYC).", "r²SCAN single point, 15 runs: from 9 s (6 atoms, 256 k-points, light settings) to 81 s (6 atoms, 256 k-points, spin-polarised, light settings) on 4 vCPUs (AMD EPYC), summing to 7.4 min.", "r²SCAN single point, 7 runs (12 atoms, spin-polarised): from 8 s (147 k-points, light settings) to 23 s (128 k-points, light settings) on 16 vCPUs (AMD EPYC), summing to 1.9 min.", "r²SCAN relaxation, 2 runs (6 atoms, 196 k-points, spin-polarised): 9 s (2 steps) and 15 s (6 steps) on 16 vCPUs (AMD EPYC).", "r²SCAN single point with band energies (6 atoms, 484 k-points, bands at 126 k-points, spin-polarised): 15 s on 16 vCPUs (AMD EPYC).", "Together these used 71 vCPU-minutes."]}}